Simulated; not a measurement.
{"formula": "NaPbSI", "space_group": "R3m", "property": "spin–orbit splittings at the band edges", "method": {"name": "r²SCAN with spin–orbit coupling", "program": "dft", "known_error": "In our tests on 11 semiconductors with no atom heavier than tellurium, r²SCAN's split-off energies were typically 5% under the measured ones (in Carrier and Wei, arXiv:cond-mat/0403409), while its gaps are usually too narrow, and its spin splittings have had only one test against measurement (Sakano et al., arXiv:1205.3005)."}, "notes": ["The bands, and so the gap, were made self-consistent with spin–orbit coupling, with no atom moved.", "Coordinates of k are in the reciprocal axes of the conventional cell.", "The remaining notes are on the crystal's structure and ground state.", "Without spin–orbit coupling, the gap in r²SCAN+rVV10 of a halide of Tl or Pb is typically about 10% too narrow.", "With spin–orbit coupling a gap in r²SCAN+rVV10 is usually too narrow, so it needn't be nearer the real one than the gap without."], "structure": {"cell": {"a": 4.256, "c": 22.361}, "sites": [["Na", "3a", 0, 0, 0], ["Pb", "3a", 0, 0, 0.4699], ["S", "3a", 0, 0, 0.7385], ["I", "3a", 0, 0, 0.2438]], "relaxed_in": "r²SCAN+rVV10", "starting_structure": "a calculated one from the Alexandria database"}, "values": {"r²SCAN_gap_without_the_coupling_eV": 2.59, "r²SCAN_gap_with_the_coupling_eV": 2.05, "valence_top_at": "near k = (0.07, 0.06, 1.49)", "conduction_bottom_at": "near k = (0.02, 0.04, 1.5)", "valence_spin_splitting_meV": 22, "conduction_spin_splitting_meV": 250, "conduction_spin_splitting_coefficient_α_eV_Å": 1.6}, "ground_state": {"method": "r²SCAN+rVV10", "program": "dft", "energy_above_hull_meV_per_atom": 48, "magnetic_order": "none"}, "notes_on_the_results": {"notes": ["Without the coupling, neither edge is a threefold level that lies clear of the other bands, so no split-off energy is given.", "Spins at the valence edge: the band's two branches lie 22 meV apart. The edge lies 0.190 Å⁻¹ from the zone-boundary point k = (0, 0, 1.5), where time reversal makes them meet, and 89 meV higher than the band there. That is more than the splitting, so the edge has been moved by something else, and no linear coefficient describes it. Close to that point the band's branches part by 2αk, with α of 0.10 eV Å across [0 0 1] and next to nothing along it, which doesn't count as the edge's.", "Spins at the conduction edge: the band's two branches lie 253 meV apart. The edge lies 0.086 Å⁻¹ from the zone-boundary point k = (0, 0, 1.5), where time reversal makes them meet, and 65 meV lower than the band there. Near that point they part by 2αk, with a linear coefficient α of 1.57 eV Å across [0 0 1] and next to nothing along it. The spins circle round the point at right angles to k, in Rashba's pattern. Their component along any one axis makes up at most 50% of their squared length, with each direction of k weighted by its splitting squared. Rashba's pattern makes up 100% of the spins' squared length, with the same weights."]}, "run_times": {"this_property": ["r²SCAN single point, 2 runs (4 atoms): 5 s (81 k-points) and 9 s (392 k-points) on 4 vCPUs (Intel Xeon).", "r²SCAN single point with band energies, 3 runs (4 atoms, 81 k-points): from 6 s (bands at 15 k-points) to 10 s (bands at 69 k-points) on 4 vCPUs (Intel Xeon), summing to 23 s.", "r²SCAN+SOC single point with band energies (4 atoms, 81 k-points, with a search for the band edges over many further k-points): 10 s on 16 vCPUs (Intel Xeon).", "Together these used 5.1 vCPU-minutes."]}}